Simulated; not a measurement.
{"formula": "CsNbN2", "space_group": "Fd-3m", "property": "large polarons", "method": {"name": "r²SCAN, by Fröhlich's model and Feynman's solution of it, from the band masses, the Born charges and the vibrations at Γ", "program": "dft", "known_error": "In our tests on six simple semiconductors and halides, the electrons' coupling lay within 20% of the value that follows from measurements in five (listed by Devreese, arXiv:cond-mat/0004497) and was half of it in CuCl (whose measured phonon we took from memory), and holes, edges of d or f bands and compounds of Pb, Bi or Po weren't tested."}, "notes": ["Masses are in electron masses, at the polar phonons' energy from each band edge, and α is the Fröhlich coupling. The model leaves out short-range forces, which can trap a carrier whatever its α.", "The remaining notes are on the crystal's structure and ground state.", "A real form can lie above another if it is made at high pressure or temperature. DFT can also misrank two forms, as r²SCAN puts rutile above anatase, and hcp Co above bcc.", "The gap in r²SCAN is typically 20 to 30% too narrow, by our tests."], "caution": "Some of these results are doubtful; see the notes after them.", "values": {"electron_frohlich_coupling": null, "electron_polaron_binding_meV": null, "electron_polaron_mass_m_e": null, "hole_frohlich_coupling": null, "hole_polaron_binding_meV": null, "hole_polaron_mass_m_e": null, "mean_longitudinal_polar_phonon_meV": null}, "structure": {"origin_choice": 2, "cell": {"a": 8.894}, "sites": [["Cs", "8a", 0.125, 0.125, 0.125], ["Nb", "8b", 0.375, 0.375, 0.375], ["N", "16d", 0.5, 0.5, 0.5]], "relaxed_in": "r²SCAN", "starting_structure": "a calculated one from the Materials Project"}, "ground_state": {"method": "r²SCAN", "program": "dft", "energy_above_hull_meV_per_atom": 9, "magnetic_order": "none"}, "notes_on_the_results": {"notes": ["A vibration at Γ is imaginary, at 103i cm⁻¹, so the crystal would distort. That vibration's kinetic energy is 100% N.", "ε∞ is 6.57. What follows is for the undistorted crystal, and leaves out any vibration that stays imaginary with the long wave's own field. By the others, 1/ε∞ − 1/ε₀, as a mean over directions, is 0.109. The longitudinal polar modes that screen most lie between 7 and 116 meV. One mean stands for them only roughly. Of all this, only ε∞ counts as a value.", "Electrons, at Γ: the conductivity mass is 0.41, and α uses ⟨√m⟩² = 0.40, over 2 bands. Summed over the polar modes, α is 1.36, and with a mean phonon of 51 meV the length √(ħ/2mω) is 13.6 Å. The polaron is bound by 70.4 meV, and its mass is 0.52. None of these numbers for the electrons counts as a value, since the crystal would distort.", "Holes, at L: the conductivity mass is 0.56, and α uses ⟨√m⟩² = 0.69. Summed over the polar modes, α is 1.78, and with a mean phonon of 51 meV the length √(ħ/2mω) is 10.4 Å. The polaron is bound by 92.5 meV, and its mass is 0.91. With the band's anisotropy, the coupling is taken to add to the polaron's mass as α = 2.47 would in a round band. By direction and band, the masses run from about 0.35 to 4.5 or more, so one mass stands for them only roughly. At 0.61 Å⁻¹ from this edge the band is still within 0.02 eV of it, where even the heaviest fitted mass would put it 0.32 eV away. So the band is flatter along that way than the model takes it to be, or has another valley there, and these carriers' values are rough. None of these numbers for the holes counts as a value, since the crystal would distort.", "The remaining notes are on the crystal's structure and ground state.", "The crystal lies 9 meV per atom above another structure of this formula, one from the Materials Project in space group Pbca."]}, "run_times": {"this_property": ["r²SCAN DFPT Γ-point phonons, permittivity and Born charges with their ground state (8 atoms, 5×5×5 k-mesh, further k-points of its own for the field's response): 50 s on 4 vCPUs (Intel Xeon 6975P-C).", "r²SCAN single point with band energies, 2 runs (8 atoms, 4×4×4 k-mesh): 10 s (bands at 42 k-points) and 11 s (bands at 49 k-points) on 4 vCPUs (Intel Xeon).", "Together these used 4.7 vCPU-minutes."]}}